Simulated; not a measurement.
{"material": "amorphous SiO₂/largely crystalline HfO₂ with an oxide layer of 75% Li and 25% Th", "family": "dipole layers between amorphous silica and largely crystalline hafnia", "design": {"dopant": "Th", "codopant": "Li", "share": 75}, "added_cations_1e14_per_cm2": {"Li": 5.44, "Th": 1.81}, "method": "Learned potentials made this structure. NEP89 quenched the two films, and PET-MAD relaxed them, and then, with every mass set to 25 u, melted the middle of the stack at 5000 K, held it at 3200 K for 4.5 ps, cooled it to 1400 K in 9 ps and then to 100 K, and relaxed it. r²SCAN at 500 eV (PAW, Γ point, dipole correction) then relaxed it for up to 12 steps, towards 0.12 eV/Å. Atoms tagged 0 stayed where the potentials put them, and those tagged 2 moved as one body. The undoped stacks' and crystalline oxides' values were calculated beforehand in the DFT code, with the same PAW files. A threshold shift is the vacuum step of a blank, which is the same stack with a layer of HfO₂, less this stack's.", "check_against_measurements": "This method missed its check: for six elements, differences between mean shifts were 0.32 V off, where 0.25 was allowed and predicting no change gives 0.44. That supports a large change's direction, and not its size. The other quantities are unchecked. No measured shift was compared for Li. No measured shift was compared for Th.", "limits": "There is no silicon channel, gate metal or fixed charge, and the layer was put at the interface by hand. The potentials have no explicit long-range electrostatics. PET-MAD's energies favour large dipoles more than r²SCAN's do, so it probably exaggerates differences between layers. The slab's free faces can set its gap. The melt's height is fixed by an assumed volume for each oxide, which the added thickness mostly repeats.", "note": "This is one small glass. Its step scatters from glass to glass by 0.6 to 1.2 V, depending on the layer, so only the mean of many is a prediction. A state's shares are as the DFT code divides it among the atoms, and another division would give other shares.", "zero_of_the_shifts": "The blank only adds HfO₂ to HfO₂, which should shift nothing, yet its vacuum step lies 0.26 ± 0.05 V from that of the stack with no layer, for an unknown cause. So the zero of these shifts is unsure by about that much, and those from the blank were mostly more negative than the measured ones.", "threshold_shift_of_all_cells_V": {"mean": -0.895, "standard_error": 0.072, "cells": 128, "mean_from_the_stack_with_no_layer": -0.631}, "r2SCAN": {"vacuum_step_hafnia_less_silica_eV": -0.609, "slab_gap_eV": 4.502, "highest_filled_state_shares": {"O": 0.95, "Si": 0.0, "Hf": 0.05, "Th": 0.0, "Li": 0.0}, "lowest_empty_state_shares": {"O": 0.59, "Si": 0.15, "Hf": 0.04, "Th": 0.16, "Li": 0.06}, "threshold_shift_V": -1.249, "largest_force_left_eV_per_angstrom": 0.95, "dopants": {"Li": {"effective_coordination_number": 2.93, "oxygen_bond_angstrom": 1.925, "share_of_its_oxygens_on_Si": 0.56, "share_of_its_oxygens_on_Hf": 0.44}, "Th": {"effective_coordination_number": 5.16, "oxygen_bond_angstrom": 2.288, "share_of_its_oxygens_on_Si": 0.7, "share_of_its_oxygens_on_Hf": 0.3}}, "Si_O_Si_bridges": 42, "oxygens_on_one_Si": 12, "O_O_bonds": 0}, "structure_from_the_learned_potentials": {"cell_angstrom": [10.5, 10.5, 28.0], "elements": "O O Si O Si O O O O O Si Si O O O O O O O Si O O Si O O O O O Si O O O O Si O Si O Si O O Si O O O Si O O O Si O Si Si Si Si Si O O O O O O O O O Si Si Si Si O Si O Si Hf O O O Hf Hf O O O O O O Hf Hf O O O O O O O O O O O O O O O Hf Hf O O Hf Hf O O Hf Hf O O O Hf O O Hf Hf Hf O Hf O O O O O Hf O O Hf Hf O Hf O O O O Hf Hf O O Hf Hf Th Li Li Th O O Li O O O O Li Li O Li", "tags": "000100110111100000111011001101010000010101100100101111111100111110000000112212212121222121111221222222112111122221221122112121122211211112121112111111111111111", "positions_angstrom": [[3.497, 2.172, 6.316], [4.709, 10.22, 8.643], [0.591, 2.062, 8.677], [7.391, 2.538, 9.439], [2.102, 1.363, 6.326], [1.678, 7.81, 5.218], [1.032, 2.04, 10.233], [5.359, 2.659, 13.089], [9.574, 1.588, 8.334], [8.835, 0.474, 10.467], [6.034, 3.417, 9.284], [6.704, 7.817, 10.952], [5.499, 3.908, 10.721], [1.025, 2.388, 5.66], [9.637, 4.157, 6.409], [4.038, 8.484, 5.87], [7.383, 0.137, 8.285], [5.687, 0.768, 6.476], [3.837, 9.081, 10.63], [5.426, 4.121, 12.351], [10.271, 6.081, 10.277], [10.448, 8.305, 8.951], [5.012, 10.127, 10.273], [9.258, 4.911, 13.36], [1.365, 6.654, 7.598], [8.922, 6.267, 8.029], [8.031, 7.438, 10.105], [2.319, 7.386, 9.835], [2.509, 8.99, 5.976], [9.048, 10.191, 13.02], [2.26, 10.498, 5.45], [5.164, 0.912, 11.225], [4.19, 7.248, 8.246], [8.236, 1.189, 9.153], [9.948, 6.637, 5.683], [6.011, 10.142, 7.617], [7.526, 5.428, 5.989], [3.964, 7.64, 9.838], [5.747, 3.474, 6.39], [6.191, 0.005, 13.615], [4.978, 2.168, 6.93], [7.046, 7.766, 12.513], [1.154, 4.135, 11.692], [4.911, 2.234, 8.573], [9.001, 5.64, 6.537], [6.706, 4.935, 12.916], [5.216, 6.1, 6.35], [1.629, 1.094, 7.874], [1.054, 2.535, 11.824], [0.963, 3.523, 8.037], [3.307, 5.116, 14.201], [9.398, 7.054, 9.345], [6.025, 1.238, 12.616], [2.479, 2.05, 14.536], [7.815, 5.056, 14.132], [5.297, 6.989, 10.56], [4.095, 4.932, 12.765], [2.134, 1.907, 12.867], [6.573, 4.87, 8.443], [2.074, 9.091, 7.528], [7.559, 1.77, 12.278], [6.412, 9.34, 10.471], [10.047, 2.05, 12.316], [3.773, 1.231, 15.132], [8.92, 0.896, 12.016], [6.244, 4.941, 6.836], [4.938, 7.596, 6.878], [1.471, 7.997, 8.524], [6.199, 8.6, 7.15], [1.042, 6.544, 5.999], [1.518, 5.007, 5.716], [0.704, 3.779, 6.435], [9.572, 8.977, 18.572], [4.348, 2.583, 18.912], [6.086, 6.498, 20.967], [9.586, 3.975, 20.777], [6.06, 3.693, 18.686], [7.836, 5.382, 21.259], [7.831, 9.262, 22.713], [7.815, 7.855, 18.779], [6.086, 3.973, 20.775], [7.799, 2.567, 18.948], [2.585, 6.497, 20.969], [6.084, 7.509, 17.008], [4.335, 5.383, 21.259], [0.834, 0.135, 21.245], [7.838, 6.823, 22.779], [1.081, 1.652, 15.274], [9.584, 1.254, 20.959], [9.46, 2.292, 17.082], [4.288, 7.836, 18.74], [0.77, 2.601, 18.826], [2.495, 5.104, 17.258], [4.333, 9.262, 22.717], [4.335, 6.822, 22.782], [7.856, 5.134, 19.051], [6.082, 9.226, 20.764], [4.333, 4.009, 22.728], [9.585, 6.5, 20.957], [4.333, 1.567, 22.774], [9.586, 9.229, 20.762], [6.086, 7.972, 22.35], [4.339, 6.281, 17.329], [4.357, 10.366, 19.038], [2.585, 9.223, 20.763], [7.814, 6.357, 17.336], [9.554, 3.702, 18.673], [2.582, 2.329, 17.236], [7.797, 3.665, 14.944], [0.834, 5.383, 21.258], [9.586, 7.97, 22.344], [0.836, 4.009, 22.73], [0.834, 1.566, 22.776], [0.77, 5.124, 19.156], [2.585, 7.972, 22.35], [2.584, 1.25, 20.958], [9.594, 7.518, 17.014], [4.224, 1.163, 17.394], [9.585, 2.716, 22.357], [6.085, 2.715, 22.355], [2.543, 10.328, 17.144], [0.824, 1.18, 17.276], [7.834, 4.008, 22.732], [9.666, 4.993, 17.078], [2.583, 3.973, 20.774], [4.365, 5.117, 19.082], [2.472, 7.565, 16.951], [4.333, 0.134, 21.243], [0.83, 6.822, 22.779], [6.084, 1.25, 20.961], [7.79, 1.116, 17.513], [2.563, 3.713, 18.692], [7.834, 1.567, 22.778], [2.548, 8.972, 18.59], [0.762, 10.361, 19.023], [6.084, 4.97, 17.119], [0.813, 7.827, 18.903], [0.834, 9.261, 22.716], [0.811, 6.355, 17.534], [7.835, 0.136, 21.244], [7.783, 10.366, 19.081], [4.195, 5.953, 15.265], [6.033, 8.937, 18.547], [2.585, 2.716, 22.353], [8.075, 8.648, 14.223], [8.685, 3.032, 13.288], [9.512, 3.586, 15.766], [0.333, 6.17, 12.5], [2.817, 3.66, 14.682], [9.423, 10.291, 17.014], [2.738, 7.44, 15.128], [9.908, 7.733, 13.658], [6.066, 10.273, 16.949], [7.722, 6.375, 15.078], [6.066, 2.267, 17.066], [6.134, 3.558, 15.732], [5.145, 0.021, 15.048], [2.052, 6.131, 13.94], [1.005, 4.772, 9.72]]}, "structure_after_r2SCAN": {"cell_angstrom": [10.5, 10.5, 28.0], "elements": "O O Si O Si O O O O O Si Si O O O O O O O Si O O Si O O O O O Si O O O O Si O Si O Si O O Si O O O Si O O O Si O Si Si Si Si Si O O O O O O O O O Si Si Si Si O Si O Si Hf O O O Hf Hf O O O O O O Hf Hf O O O O O O O O O O O O O O O Hf Hf O O Hf Hf O O Hf Hf O O O Hf O O Hf Hf Hf O Hf O O O O O Hf O O Hf Hf O Hf O O O O Hf Hf O O Hf Hf Th Li Li Th O O Li O O O O Li Li O Li", "tags": "000100110111100000111011001101010000010101100100101111111100111110000000112212212121222121111221222222112111122221221122112121122211211112121112111111111111111", "positions_angstrom": [[3.497, 2.172, 6.316], [4.709, 10.22, 8.643], [0.591, 2.062, 8.677], [7.361, 2.542, 9.46], [2.102, 1.363, 6.326], [1.678, 7.81, 5.218], [0.856, 2.095, 10.252], [4.9, 2.747, 12.97], [9.574, 1.588, 8.334], [8.688, 0.434, 10.497], [5.996, 3.413, 9.263], [6.726, 7.897, 10.972], [5.245, 3.926, 10.592], [1.025, 2.388, 5.66], [9.637, 4.157, 6.409], [4.038, 8.484, 5.87], [7.383, 0.137, 8.285], [5.687, 0.768, 6.476], [3.721, 9.064, 10.569], [4.944, 4.177, 12.182], [9.996, 6.238, 10.352], [10.448, 8.305, 8.951], [4.884, 10.135, 10.289], [8.601, 4.821, 13.7], [1.365, 6.654, 7.598], [8.922, 6.267, 8.029], [7.871, 7.718, 9.824], [2.3, 7.318, 9.801], [2.509, 8.99, 5.976], [8.722, 10.2, 13.083], [2.26, 10.498, 5.45], [4.811, 0.955, 11.181], [4.19, 7.248, 8.246], [8.236, 1.189, 9.153], [9.948, 6.637, 5.683], [6.011, 10.142, 7.617], [7.526, 5.428, 5.989], [3.936, 7.609, 9.84], [5.747, 3.474, 6.39], [5.642, 0.148, 13.698], [4.978, 2.168, 6.93], [7.417, 7.644, 12.391], [0.501, 4.237, 11.714], [4.911, 2.234, 8.573], [9.001, 5.64, 6.537], [6.173, 5.066, 12.731], [5.216, 6.1, 6.35], [1.629, 1.094, 7.874], [0.55, 2.644, 11.773], [0.963, 3.523, 8.037], [2.617, 5.277, 13.835], [9.281, 7.184, 9.284], [5.581, 1.297, 12.607], [1.708, 2.245, 14.384], [7.014, 5.108, 14.132], [5.305, 7.062, 10.586], [3.56, 4.948, 12.504], [1.626, 1.958, 12.75], [6.573, 4.87, 8.443], [2.074, 9.091, 7.528], [7.144, 1.699, 12.25], [6.284, 9.444, 10.728], [9.558, 2.142, 12.245], [2.94, 1.387, 15.015], [8.551, 0.87, 12.042], [6.244, 4.941, 6.836], [4.938, 7.596, 6.878], [1.471, 7.997, 8.524], [6.199, 8.6, 7.15], [1.042, 6.544, 5.999], [1.518, 5.007, 5.716], [0.704, 3.779, 6.435], [8.397, 9.152, 18.25], [3.271, 2.75, 18.677], [4.944, 6.671, 20.653], [8.444, 4.148, 20.463], [4.973, 3.842, 18.393], [6.693, 5.556, 20.945], [6.689, 9.435, 22.399], [6.696, 7.995, 18.544], [4.943, 4.147, 20.461], [6.722, 2.72, 18.601], [1.443, 6.67, 20.655], [4.985, 7.668, 16.764], [3.192, 5.557, 20.945], [-0.308, 0.308, 20.931], [6.696, 6.996, 22.465], [0.215, 1.915, 14.975], [8.442, 1.428, 20.645], [8.468, 2.292, 16.812], [3.142, 7.998, 18.424], [-0.25, 2.798, 18.541], [1.374, 5.286, 16.895], [3.19, 9.436, 22.403], [3.193, 6.995, 22.468], [6.739, 5.261, 18.783], [4.94, 9.399, 20.45], [3.191, 4.182, 22.414], [8.443, 6.673, 20.643], [3.191, 1.74, 22.46], [8.443, 9.402, 20.448], [4.944, 8.146, 22.036], [3.217, 6.466, 16.985], [3.217, 10.497, 18.783], [1.443, 9.397, 20.449], [6.644, 6.471, 17.123], [8.479, 3.809, 18.389], [1.591, 2.558, 16.946], [6.759, 3.746, 14.929], [-0.308, 5.556, 20.944], [8.443, 8.144, 22.03], [-0.306, 4.182, 22.416], [-0.308, 1.74, 22.462], [-0.315, 5.312, 18.843], [1.443, 8.145, 22.036], [1.442, 1.423, 20.644], [8.43, 7.678, 16.711], [3.204, 1.312, 17.172], [8.443, 2.889, 22.043], [4.942, 2.889, 22.042], [1.464, 10.523, 16.867], [-0.096, 1.442, 16.981], [6.691, 4.182, 22.418], [8.581, 5.116, 16.828], [1.441, 4.146, 20.46], [3.225, 5.296, 18.755], [1.354, 7.741, 16.615], [3.191, 0.307, 20.929], [-0.312, 6.995, 22.465], [4.942, 1.423, 20.647], [6.665, 1.266, 17.146], [1.516, 3.945, 18.391], [6.692, 1.74, 22.464], [1.414, 9.117, 18.265], [-0.481, 10.547, 18.597], [4.984, 5.129, 16.85], [-0.34, 8.003, 18.557], [-0.309, 9.435, 22.402], [-0.304, 6.51, 17.208], [6.692, 0.31, 20.93], [6.712, 10.55, 18.751], [3.381, 6.11, 14.967], [4.902, 9.082, 18.289], [1.442, 2.889, 22.039], [7.817, 8.784, 14.558], [8.08, 3.048, 13.236], [8.597, 3.703, 15.541], [-0.581, 6.212, 12.587], [2.091, 3.856, 14.422], [7.947, 10.19, 16.42], [1.266, 7.714, 14.712], [9.684, 7.691, 14.255], [4.909, 10.433, 16.744], [6.826, 6.5, 14.942], [4.971, 2.428, 16.799], [4.972, 3.646, 15.408], [4.264, 0.047, 14.866], [1.436, 6.294, 13.406], [0.864, 4.989, 9.975]]}, "run_times": ["melt and quench of 2 cells with the learned potential PET-MAD, 64 runs (159 atoms): 2,558 to 6,768 s each on 4 vCPUs (AMD EPYC, Intel Xeon).", "r²SCAN relaxation, 128 runs (159 atoms): 116 to 1,027 s each on 16 vCPUs (AMD EPYC, Intel Xeon).", "HSE06 single point, 4 runs (159 atoms): 545 to 753 s each on 16 vCPUs (Intel Xeon)."]}